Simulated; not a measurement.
{"formula": "MgGeO3", "space_group": "Cmcm", "property": "point defect", "of": {"defect": "interstitial Mg"}, "method": {"name": "r²SCAN supercell at one k-point, searched from several starting structures in PBEsol, corrected for its size, and set against HSE06's band edges", "program": "VASP 6.6.1, with our DFT code for the band edges and the permittivity, and pydefect 0.10.1 for the correction", "known_error": "This sort of defect wasn't checked systematically, but donors' levels deeper than 0.1 eV were 0.4 eV from measured ones on average, and anion vacancies' 0.6 eV; formation energies were 0.5 eV off for Schottky and Frenkel pairs, nearly all in halides, and a like calculation of neutral oxygen vacancies was 0.8 eV off."}, "notes": ["Charges from +2 to 0 were calculated, in a supercell of 120 atoms whose images lie 10.9 Å apart. There, at one mean-value k-point, away from Γ, VASP relaxed seven defect structures with PBEsol, and then, with r²SCAN, the best at each charge that the defect held. A relaxation stops, often at its first step in the second functional, once it is predicted to gain under 4 meV more in the first or 8 meV in the second, and that gain is counted. One that runs out of steps may have up to 50 meV left. The size correction (after Kumagai and Oba) uses a static permittivity of 11 to 36 by axis.", "Only its likeliest places were calculated, so a lower one may have been missed. Only the nearest neighbours are listed, so longer bonds may be left out. HSE06 often makes so wide a gap too narrow, by a few tenths of an eV or, in the widest, by over 2 eV, so levels may lie further from one edge or both than is given, and one just inside the true gap may be missed. The edges' error also passes into the formation energies of charged states, and of those with a shallow or localised carrier.", "The remaining notes are on the crystal's structure and ground state.", "The gap in r²SCAN is typically 20 to 30% too narrow, by our tests."], "caution": "Some of these results are doubtful; see the notes after them.", "values": {"host_band_gap_eV": 4.73, "stable_charges": null, "transition_levels": [{"charges": "+2/+1", "above_valence_band_eV": null, "below_conduction_band_eV": null}, {"charges": "+1/0", "above_valence_band_eV": null, "below_conduction_band_eV": null}], "formation_energy_with_fermi_level_at_valence_band_top_eV": {"+2": -0.38, "+1": null, "0": 7.3}, "formation_energy_with_fermi_level_in_mid_gap_eV": 4.35, "growth_for_these_energies": {"favours_the_defect": "most", "chemical_potentials_from_elements_at_0_K_eV": {"Mg": -3.53}, "in_equilibrium_with": ["the phases into which the crystal would decompose, in its place", "elemental Ge", "solid GeO₂ from the Materials Project", "solid Mg₂GeO₄ from the Materials Project"]}, "opposite_growth": {"chemical_potentials_from_elements_at_0_K_eV": {"Mg": -5.16}, "in_equilibrium_with": ["the phases into which the crystal would decompose, in its place", "O₂ gas at 1000 K and 1 bar", "solid GeO₂ from the Materials Project", "solid Mg₂GeO₄ from the Materials Project"], "adds_to_formation_energy_eV": 1.63}, "unpaired_electrons": {"+2": 0, "+1": 1, "0": 0}}, "structure": {"cell": {"a": 2.809, "b": 9.342, "c": 6.931}, "sites": [["Mg", "4c", 0, 0.26, 0.25], ["Ge", "4a", 0, 0, 0], ["O", "4c", 0, 0.9169, 0.25], ["O", "8f", 0, 0.3691, 0.5599]], "relaxed_in": "r²SCAN", "starting_structure": "a calculated one from the Materials Project"}, "ground_state": {"method": "r²SCAN", "program": "our DFT code", "energy_above_hull_meV_per_atom": 140, "magnetic_order": "none"}, "notes_on_the_results": {"notes": ["Aligned by the mean electrostatic potential, HSE06's valence-band top lies 0.85 eV below r²SCAN's, and its conduction-band bottom 0.23 eV above r²SCAN's, whose gap is 3.65 eV with the supercell's settings. Unless it is said below, a deep level stays put while those edges move, so its depth changes by that edge's shift.", "The charges' crossing (+2/0) lies 3.84 eV above the valence-band top.", "At a charge of +2, it has 5 O at 1.78 to 2.13 Å, and one Mg atom has moved 1.1 Å away from it. At a charge of 0, it has 4 O at 1.87 to 1.90 Å and 1 Ge at 2.25 Å. At a charge of +1 the defect has the localised electron. 37% of its orbital is on one Ge, with 52% in all on six O nearby. The Ge's 6 bonds to O, of 1.87 to 1.95 Å, change by between −0.10 and +0.60 Å. The Ge moves 0.44 Å relative to those neighbours. Farther out, one Mg at 2.63 Å moves most, by 1.02 Å.", "These energies put the crystal 132 meV per atom above its competing phases of other formulas, so it is taken as level with them, which narrows the chemical potentials' range or fixes them. From its element at 0 K, whatever else that would form, it costs 3.53 eV less.", "The following capture's numbers are only for information, and aren't settled, since the energy of one of its two charges isn't. At a charge of +1 the defect can capture a hole from the valence-band top, which frees 3.41 eV. The atoms then move, by 8.2 amu^½ Å in mass-weighted distance, and give 2.06 eV to phonons, so the emission peaks at 1.35 eV. Of that relaxation, 0.39 eV is the correction for the cell's size, mostly for the ions' polarisation beyond it. The motion and its forces are only those within the cell. By the forces that set off that motion, the phonons' mean energy is 50 meV, and so the Huang–Rhys factor is 41. That makes the band 0.76 eV wide at half its height in the cold, and 0.88 eV at 300 K. The two states' parabolas cross 0.22 eV up, which is the classical barrier to capture without light. Any error in HSE06's gap passes into these energies.", "No run was made at a negative charge, since the search stops where PBEsol shows no level of the defect's own for more electrons, so such a state isn't ruled out.", "At a charge of +1 the electron is loosely trapped. In our tests such ones came out up to 1.1 eV deeper than in HSE06, so that charge's energy and levels aren't settled.", "These numbers aren't settled, and are only for information. The charges that came out stable are +2, +1 and 0. With the Fermi level at the valence-band top, the formation energy came out at 3.04 eV at a charge of +1. A localised carrier's energy is from an orbital of the distorted cell without it, and moves with its band edge from r²SCAN to HSE06. Counted from the valence-band top, the runs put the level (+2/+1) at 3.41 eV and the level (+1/0) at 4.26 eV.", "O₂ is taken as no richer than at 1000 K and 1 bar, and all else is at 0 K. With the Fermi level less than 0.19 eV above the valence-band top its energy is below zero, so it would form until it had pushed the Fermi level back. No growth is in equilibrium with so unstable a crystal. Its own atoms' chemical potentials are on average 0.13 eV higher than those that are used, and one element's may be many times that, which would shift the formation energies, but not the levels.", "The remaining notes are on the crystal's structure and ground state.", "The crystal lies 140 meV per atom above another structure of this formula, a measured one (COD 9000963) in space group C2/c."]}, "run_times": {"this_property": ["Our DFT code, r²SCAN single point (10 atoms, 120 k-points): 8 s on 4 vCPUs (AMD EPYC).", "Our DFT code, HSE06 single point with band energies (10 atoms, 81 k-points, bands at 4 k-points): 24 s on 16 vCPUs (AMD EPYC).", "Our DFT code, r²SCAN single point with band energies (10 atoms, 300 k-points, bands at 4 k-points): 18 s on 4 vCPUs (AMD EPYC).", "Our DFT code, r²SCAN DFPT Γ-point phonons, permittivity and Born charges with their ground state (10 atoms, 120 k-points, further k-points of its own for the field's response): 12 s on 16 vCPUs (AMD EPYC).", "pydefect, finite-size charge corrections, 11 runs: 2 to 6 s each on 4 vCPUs (AMD EPYC), summing to 32 s.", "Its runs, timed or not, include those on the perfect crystal, and any on an element, but not those behind its hull of competing phases."]}}